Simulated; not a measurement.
{"formula": "Li2B6O9F2", "space_group": "Cc", "property": "relaxed structure and formation energy", "method": {"name": "r²SCAN", "program": "dft", "known_error": "On oxides and halides in our tests, it missed measured formation enthalpies by 0.07 eV per atom and volumes by 1% on average. Its competing phases and elements may have used any of our builds. Put on one zero, their energies agreed within 0.13 meV per atom in nine of ten, but about one magnetic run in fifty ended in another state."}, "notes": ["A learned potential took the relaxation's first steps, and DFT finished it. No distortion of lower symmetry was looked for, except any that an order of spins or orbitals brings, so the crystal may be unstable against one.", "The hull is built from a list of measured and predicted phases of these elements, in the same method. Most of those were relaxed by a learned potential and then loosely by DFT, which in a few left the potential's cell as it was.", "A label such as Li1 counts that element's sites, in the structure's order.", "The formation energy is relative to bcc Li, α-rhombohedral B, O₂ molecules and F₂ molecules.", "Our list of phases has no other structure of this formula, so none was compared.", "The gap in r²SCAN is typically 20 to 30% too narrow, by our tests."], "structure": {"cell": {"a": 4.817, "b": 16.19, "c": 10.027, "beta": 91.91}, "sites": [["Li", "4a", 0, 0.036, 0], ["Li", "4a", 0.0807, 0.2545, 0.17], ["B", "4a", -0.007, 0.0951, 0.707], ["B", "4a", 0.039, 0.3683, 0.6027], ["B", "4a", 0.2295, 0.2573, 0.4608], ["B", "4a", 0.245, 0.4663, 0.765], ["B", "4a", 0.3429, 0.1634, 0.8754], ["B", "4a", 0.4835, 0.148, 0.3419], ["O", "4a", 0.0235, 0.269, 0.3651], ["O", "4a", 0.1549, 0.4178, 0.868], ["O", "4a", 0.1813, 0.153, 0.7664], ["O", "4a", 0.192, 0.4442, 0.6355], ["O", "4a", 0.2514, 0.3057, 0.5701], ["O", "4a", 0.342, 0.1174, 0.9892], ["O", "4a", 0.3822, 0.1636, 0.2157], ["O", "4a", 0.3951, 0.4656, 0.3027], ["O", "4a", 0.4248, 0.1974, 0.4483], ["F", "4a", 0.1241, 0.054, 0.6004], ["F", "4a", 0.2654, 0.3597, 0.1516]], "relaxed_in": "r²SCAN", "before_relaxation": {"source": "a calculated one from the Materials Project", "space_group": "Cc", "cell": {"a": 4.889, "b": 16.339, "c": 10.165, "beta": 92.15}, "sites": [["Li", "4a", 0, 0.0366, 0], ["Li", "4a", 0.0781, 0.2574, 0.1698], ["B", "4a", 0.0018, 0.0938, 0.7087], ["B", "4a", 0.0406, 0.367, 0.605], ["B", "4a", 0.2277, 0.2561, 0.4623], ["B", "4a", 0.2456, 0.466, 0.7654], ["B", "4a", 0.3477, 0.1628, 0.8775], ["B", "4a", 0.4817, 0.1469, 0.3431], ["O", "4a", 0.0256, 0.2697, 0.3664], ["O", "4a", 0.1508, 0.4192, 0.8684], ["O", "4a", 0.1917, 0.1505, 0.7682], ["O", "4a", 0.1957, 0.4424, 0.6373], ["O", "4a", 0.2491, 0.3037, 0.5716], ["O", "4a", 0.3446, 0.1183, 0.9918], ["O", "4a", 0.3859, 0.164, 0.2174], ["O", "4a", 0.3968, 0.4662, 0.3023], ["O", "4a", 0.419, 0.1954, 0.4494], ["F", "4a", 0.1307, 0.0522, 0.6029], ["F", "4a", 0.2796, 0.3597, 0.1512]]}}, "values": {"formation_energy_eV_per_atom": -2.683, "energy_above_hull_meV_per_atom": 0, "cohesive_energy_eV_per_atom": 6.24, "band_gap_eV": 6.93, "gap_is_direct": false, "least_direct_gap_eV": 7.0, "density_g_per_cm3": 2.22, "volume_Å3_per_atom": 10.28, "magnetic_order": "none", "dimensions_of_bonding": 3, "is_polar": true, "nearest_neighbours_Å": {"B–O": 1.33, "B–F": 1.42, "Li–F": 1.86}, "neighbours": {"Li1": "1 F at 1.86 Å and 3 O (1 at 2.03, 1 at 2.07 and 1 at 2.11 Å) [LiFO₃, with angles of 89 to 126°; 1 more O at 2.83 Å]", "Li2": "1 F at 1.93 Å and 5 O (3 at 2.00 to 2.11 and 2 at 2.45 to 2.65 Å) [1 more O at 3.15 Å]", "B1": "2 F at 1.42 Å and 2 O at 1.42 and 1.46 Å", "B2": "4 O (1 at 1.46 and 3 at 1.48 Å)", "B3, B4, B5 and B6": "3 O at 1.33 to 1.40 Å", "O1, O4, O5, O6, O7 and O8": "2 B at 1.35 to 1.48 Å (118 to 123° apart) and 1 Li at 2.00 to 2.11 Å", "O2": "2 B at 1.37 and 1.38 Å (120° apart)", "O3 and O9": "2 B at 1.33 to 1.42 Å (130 to 141° apart) and 1 Li at 2.45 to 2.65 Å", "F1 and F2": "1 B at 1.42 Å and 1 Li at 1.86 to 1.93 Å"}, "shortest_distances_of_other_pairs_Å": {"Li–B": 2.66, "Li–Li": 3.94}, "lowest_mixture_of_other_formulas": [{"formula": "LiB6O9F", "space_group": "Pna2_1", "share_of_atoms": 0.895, "formation_energy_eV_per_atom": -2.624, "structure_is_from": "the Materials Project"}, {"formula": "LiF", "space_group": "Fm-3m", "share_of_atoms": 0.105, "formation_energy_eV_per_atom": -3.171, "structure_is_from": "the Materials Project"}], "energy_above_that_mixture_meV_per_atom": -2}, "notes_on_the_results": {"notes": ["Through its 3 O and 1 F, Li1 shares corners with 7 B. Through its 5 O and 1 F, Li2 shares edges with 2 B, and corners with 7 B. Through its 2 to 4 O and 0 to 2 F, each B shares an edge with 0 to 1 Li, and corners with 1 to 4 Li and 2 to 4 B (B–O–B 118 to 141°).", "The relaxed crystal is itself among the listed phases, one from the Materials Project, and the Materials Project or the COD lists a sample in its space group.", "No moments survive from a start with parallel spins.", "The band gap is indirect, from a point near k = (0.44, 0.03, 0.44) to Γ. The least direct gap lies at Γ. Here k is in the reciprocal axes of the conventional cell."]}, "run_times": {"relaxation_and_ground_state": ["The learned potential PET-MAD, first guess at the structure, which DFT may not use (38 atoms): 28 s on 4 vCPUs (AMD EPYC).", "r²SCAN single point, 2 runs (38 atoms): 17 s (30 k-points, spin-polarised) and 19 s (108 k-points) on 16 vCPUs (AMD EPYC).", "r²SCAN relaxation (38 atoms, 30 k-points, 6 steps): 16 s on 16 vCPUs (AMD EPYC).", "r²SCAN single point with band energies, 2 runs (38 atoms, 30 k-points): 15 s (bands at 20 k-points) and 28 s (bands at 67 k-points) on 16 vCPUs (AMD EPYC).", "Together these used 27 vCPU-minutes."]}}